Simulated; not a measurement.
{"material": "Tl(0001) on MgO(001) (rock salt structure)", "family": "metal films on oxides and halides", "design": {"metal": "Tl(0001)", "substrate": "MgO(001)"}, "interface": "Tl(0001) on MgO(001) (rock salt structure)", "metal_structure": "hcp", "model": "A clean film on a clean face, at 0 K. It is strained to a common cell with at least six of its atoms to a layer, and never to a smaller one or a multiple of that, even where the two lattices match, so it usually meets the face at many different sites. The work of adhesion is the work to part them, or twice the metal's surface energy if that is less. The contact angle follows from it by the Young–Dupré equation.", "method": "r²SCAN+rVV10 with PAW, in the DFT code. The learned potential PET-MAD searched for the face's reconstruction and the film's placing, and DFT relaxed the lowest that it found, with the ceramic's lower half held and the film's outer layers rigid. There is no dipole correction. Each material's crystal, the ceramic's surface energy and the metal's were calculated once beforehand, and aren't among this design's timed runs. The crystals are from the DFT code, and a surface energy whose method isn't given above is from the DFT code.", "check_against_measurements": {"summary": "The work of adhesion was compared with published wetting, mostly read at second hand (Harding 1970, Ogino 1973, Li 1992, Gladkikh 2015, and others). Nearly all is of liquid drops, whose works were divided by 0.78, the median ratio of the liquids' measured tensions to the calculated surface energies. On 46 pairs, changes were 0.73 J/m² off, against 0.84 for predicting none, but changes of substrate alone were no better than predicting none, and Fe, Co and Ni on silica came out about 1 J/m² too low. So the least change is supported only for a change of metal. A single contact angle, fitted to all pairs, does better, at 0.60. Pairs that reacted in the laboratory were left out, though some are allowed here, such as Ti on MgO. The angle was not scored, and the height and the barrier are unchecked. Three pairs that were found later, on Y₂O₃ and BaTiO₃, were missed by 0.4 to 0.6 J/m², and leave those figures nearly as they are. Only 16 of the listed crystals were compared, so the rest are unchecked, as are films of Sb, Bi and compounds.", "properties": {"work of adhesion": {"bar": "missed, with an error in a change of 0.73 J/m² where at most 0.45 was allowed, and 73% of signs right where 80% were needed", "least_change_taken_as_resolved": "0.8 J/m²"}}, "failed": {"a work of adhesion's change between two substrates": "an error in a change of 0.68 J/m², against a bar of 0.45 and 0.60 for predicting no change"}}, "work_of_adhesion_J_per_m2": 0.49, "work_to_part_J_per_m2": 0.49, "work_to_part_before_sides_relax_J_per_m2": 0.5, "work_to_part_by_PET_MAD_J_per_m2": 0.21, "given_back_as_sides_relax_J_per_m2": {"film": 0.0, "ceramic": 0.0}, "contact_angle_degrees": 87, "metal_surface_energy_J_per_m2": 0.47, "ceramic_surface_energy_mean_of_both_faces_J_per_m2": 1.26, "first_layer_above_highest_ceramic_atom_angstrom": 3.08, "first_layer_to_nearest_ceramic_atom": {"Tl–O": {"least_angstrom": 2.99, "mean_angstrom": 3.2, "film_atoms": 7, "film_atoms_near_the_least": 5, "near_means_within_angstrom": 0.35}, "Tl–Mg": {"least_angstrom": 3.53, "mean_angstrom": 3.56, "film_atoms": 7, "film_atoms_near_the_least": 7, "near_means_within_angstrom": 0.35}}, "in_the_top_angstrom_of_a_cell_of_the_bare_face": "1 O and 1 Mg", "area_angstrom2": 70.4, "film_principal_strains": [-0.0182, -0.0283], "angle_as_laid_between_film_shortest_in_plane_bond_and_face_shortest_repeat_degrees": 0.0, "k_mesh": [5, 2, 1], "electron_barrier_with_HSE06_edges_eV": 3.25, "ceramic_HSE06_gap_on_its_mesh_eV": 6.61, "barrier_range_over_the_middle_atoms_eV": 0.08, "barrier_definition": "The bulk's HSE06 conduction edge, lined up on the electrostatic potential at the slab's middle atoms, less the slab's r²SCAN+rVV10 Fermi level. The range is the span of those atoms' line-ups. That span is between single sites of a thin, relaxed slab, and isn't the mean's error. In 173 test designs the innermost atoms alone moved the mean by at most about 0.25 eV.", "structure_relaxed_by_PET_MAD": {"cell_angstrom": [[-5.933, 0.0, 0.0], [-2.966, -11.866, 0.0], [0.0, 0.0, 29.213]], "elements": ["O", "O", "O", "O", "O", "O", "O", "O", "Mg", "Mg", "Mg", "Mg", "Mg", "Mg", "Mg", "Mg", "O", "O", "O", "O", "O", "O", "O", "O", "Mg", "Mg", "Mg", "Mg", "Mg", "Mg", "Mg", "Mg", "O", "O", "O", "O", "O", "O", "O", "O", "Mg", "Mg", "Mg", "Mg", "Mg", "Mg", "Mg", "Mg", "O", "O", "O", "O", "O", "O", "O", "O", "Mg", "Mg", "Mg", "Mg", "Mg", "Mg", "Mg", "Mg", "Tl", "Tl", "Tl", "Tl", "Tl", "Tl", "Tl", "Tl", "Tl", "Tl", "Tl", "Tl", "Tl", "Tl", "Tl", "Tl", "Tl", "Tl", "Tl", "Tl", "Tl", "Tl", "Tl", "Tl", "Tl", "Tl", "Tl", "Tl"], "positions_angstrom": [[-4.45, -7.416, 5.5], [-4.45, -4.45, 5.5], [-4.45, -1.483, 5.5], [-7.416, -7.416, 5.5], [-1.483, -4.45, 5.5], [-1.483, -1.483, 5.5], [-4.45, -10.383, 5.5], [-7.416, -10.383, 5.5], [-5.933, -8.9, 5.54], [-5.933, -5.933, 5.54], [-5.933, -2.967, 5.54], [-2.966, -8.9, 5.54], [-2.966, -5.933, 5.54], [-2.966, -2.967, 5.54], [-2.966, -0.0, 5.54], [0.0, -0.0, 5.54], [-5.933, -8.899, 7.622], [-5.933, -5.933, 7.622], [-5.933, -2.966, 7.622], [-2.966, -8.899, 7.622], [-2.966, -5.933, 7.622], [-2.966, -2.966, 7.622], [-2.966, 0.0, 7.622], [0.0, 0.0, 7.622], [-4.45, -7.416, 7.622], [-4.45, -4.45, 7.622], [-4.45, -1.483, 7.622], [-7.416, -7.416, 7.622], [-1.483, -4.45, 7.622], [-1.483, -1.483, 7.622], [-4.45, -10.383, 7.622], [-7.416, -10.383, 7.622], [-4.448, -7.416, 9.728], [-4.447, -4.45, 9.729], [-4.447, -1.483, 9.729], [-7.415, -7.416, 9.728], [-1.484, -4.45, 9.729], [-1.484, -1.483, 9.729], [-4.449, -10.383, 9.728], [-7.414, -10.382, 9.728], [-5.932, -8.899, 9.728], [-5.932, -5.932, 9.729], [-5.932, -2.966, 9.731], [-2.965, -8.9, 9.728], [-2.965, -5.933, 9.729], [-2.966, -2.966, 9.73], [-2.966, 0.0, 9.73], [0.001, -0.001, 9.73], [-5.93, -8.897, 11.849], [-5.93, -5.932, 11.843], [-5.93, -2.967, 11.843], [-2.964, -8.902, 11.847], [-2.964, -5.935, 11.854], [-2.964, -2.967, 11.858], [-2.964, 0.002, 11.855], [0.003, -0.001, 11.843], [-4.448, -7.418, 11.836], [-4.45, -4.452, 11.839], [-4.451, -1.483, 11.839], [-7.412, -7.417, 11.836], [-1.478, -4.452, 11.839], [-1.477, -1.483, 11.84], [-4.445, -10.382, 11.837], [-7.415, -10.382, 11.837], [-8.866, -9.783, 15.205], [-11.833, -8.181, 15.169], [-8.871, -6.393, 15.113], [-8.87, -13.203, 15.306], [-11.84, -11.559, 15.091], [-14.804, -16.63, 15.282], [-11.846, -14.906, 15.071], [-10.678, -9.82, 18.107], [-7.706, -8.096, 18.106], [-10.67, -6.434, 18.117], [-10.702, -13.201, 18.123], [-13.636, -11.487, 18.122], [-10.696, -16.581, 18.117], [-13.64, -14.897, 18.13], [-8.726, -9.807, 20.955], [-11.693, -8.112, 20.955], [-8.726, -6.417, 20.955], [-8.726, -13.198, 20.955], [-11.693, -11.502, 20.955], [-14.659, -16.588, 20.955], [-11.693, -14.893, 20.955], [-10.704, -9.807, 23.713], [-7.738, -8.112, 23.713], [-10.704, -6.417, 23.713], [-10.704, -13.198, 23.713], [-13.671, -11.502, 23.713], [-10.704, -16.588, 23.713], [-13.671, -14.893, 23.713]]}, "structure_relaxed_by_DFT": {"cell_angstrom": [[-5.933, 0.0, 0.0], [-2.966, -11.866, 0.0], [0.0, 0.0, 29.213]], "elements": ["O", "O", "O", "O", "O", "O", "O", "O", "Mg", "Mg", "Mg", "Mg", "Mg", "Mg", "Mg", "Mg", "O", "O", "O", "O", "O", "O", "O", "O", "Mg", "Mg", "Mg", "Mg", "Mg", "Mg", "Mg", "Mg", "O", "O", "O", "O", "O", "O", "O", "O", "Mg", "Mg", "Mg", "Mg", "Mg", "Mg", "Mg", "Mg", "O", "O", "O", "O", "O", "O", "O", "O", "Mg", "Mg", "Mg", "Mg", "Mg", "Mg", "Mg", "Mg", "Tl", "Tl", "Tl", "Tl", "Tl", "Tl", "Tl", "Tl", "Tl", "Tl", "Tl", "Tl", "Tl", "Tl", "Tl", "Tl", "Tl", "Tl", "Tl", "Tl", "Tl", "Tl", "Tl", "Tl", "Tl", "Tl", "Tl", "Tl"], "positions_angstrom": [[-4.45, -7.416, 5.5], [-4.45, -4.45, 5.5], [-4.45, -1.483, 5.5], [-7.416, -7.416, 5.5], [-1.483, -4.45, 5.5], [-1.483, -1.483, 5.5], [-4.45, -10.383, 5.5], [-7.416, -10.383, 5.5], [-5.933, -8.9, 5.54], [-5.933, -5.933, 5.54], [-5.933, -2.967, 5.54], [-2.966, -8.9, 5.54], [-2.966, -5.933, 5.54], [-2.966, -2.967, 5.54], [-2.966, -0.0, 5.54], [0.0, -0.0, 5.54], [-5.933, -8.899, 7.622], [-5.933, -5.933, 7.622], [-5.933, -2.966, 7.622], [-2.966, -8.899, 7.622], [-2.966, -5.933, 7.622], [-2.966, -2.966, 7.622], [-2.966, 0.0, 7.622], [0.0, 0.0, 7.622], [-4.45, -7.416, 7.622], [-4.45, -4.45, 7.622], [-4.45, -1.483, 7.622], [-7.416, -7.416, 7.622], [-1.483, -4.45, 7.622], [-1.483, -1.483, 7.622], [-4.45, -10.383, 7.622], [-7.416, -10.383, 7.622], [-4.448, -7.416, 9.72], [-4.446, -4.45, 9.721], [-4.446, -1.483, 9.722], [-7.415, -7.416, 9.72], [-1.484, -4.449, 9.721], [-1.485, -1.483, 9.722], [-4.45, -10.383, 9.721], [-7.413, -10.383, 9.721], [-5.932, -8.899, 9.72], [-5.932, -5.933, 9.721], [-5.932, -2.966, 9.722], [-2.965, -8.899, 9.721], [-2.965, -5.933, 9.72], [-2.966, -2.966, 9.721], [-2.966, 0.0, 9.721], [0.001, 0.0, 9.722], [-5.931, -8.9, 11.837], [-5.931, -5.934, 11.829], [-5.931, -2.967, 11.826], [-2.964, -8.899, 11.831], [-2.964, -5.933, 11.84], [-2.964, -2.967, 11.848], [-2.964, 0.0, 11.846], [0.002, 0.001, 11.826], [-4.449, -7.417, 11.81], [-4.454, -4.452, 11.813], [-4.456, -1.483, 11.814], [-7.413, -7.416, 11.811], [-1.475, -4.451, 11.812], [-1.473, -1.483, 11.813], [-4.443, -10.381, 11.811], [-7.419, -10.381, 11.812], [-8.876, -9.829, 14.977], [-11.846, -8.25, 14.919], [-8.886, -6.43, 14.887], [-8.881, -13.261, 15.04], [-11.864, -11.617, 14.846], [-14.81, -16.699, 15.007], [-11.869, -14.949, 14.833], [-10.867, -9.803, 17.777], [-7.892, -8.098, 17.778], [-10.854, -6.417, 17.79], [-10.881, -13.189, 17.773], [-13.821, -11.49, 17.794], [-10.873, -16.575, 17.771], [-13.819, -14.89, 17.801], [-8.716, -9.781, 20.519], [-11.682, -8.086, 20.519], [-8.716, -6.391, 20.519], [-8.716, -13.171, 20.519], [-11.682, -11.476, 20.519], [-14.649, -16.562, 20.519], [-11.682, -14.866, 20.519], [-10.694, -9.781, 23.278], [-7.727, -8.086, 23.278], [-10.694, -6.391, 23.278], [-10.694, -13.171, 23.278], [-13.66, -11.476, 23.278], [-10.694, -16.561, 23.278], [-13.66, -14.866, 23.278]]}, "run_times": ["search of a film's placings with PET-MAD (92 atoms): 36 s on 16 vCPUs (AMD EPYC).", "r²SCAN+rVV10 relaxation of a slab, 5 runs (28 to 92 atoms): 28 to 219 s each on 16 vCPUs (AMD EPYC, Intel Xeon).", "r²SCAN+rVV10 relaxation of a joined cell (92 atoms): 382 s on 16 vCPUs (Intel Xeon).", "r²SCAN+rVV10 relaxation of a bare slab, 2 runs (64 atoms): 129 to 144 s each on 16 vCPUs (Intel Xeon).", "r²SCAN+rVV10 relaxation of a bare film in the DFT code, 2 runs (28 atoms): 51 to 160 s each on 16 vCPUs (AMD EPYC, Intel Xeon).", "r²SCAN+rVV10 single point of a crystal (2 atoms): 12 s on 16 vCPUs (Intel Xeon).", "HSE06 single point of a crystal (2 atoms): 19 s on 16 vCPUs (Intel Xeon).", "r²SCAN+rVV10 single point of a joined cell (92 atoms): 106 s on 16 vCPUs (Intel Xeon)."]}